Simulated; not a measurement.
{"formula": "AgIr(SO4)2", "space_group": "C2/m", "property": "infrared spectrum", "method": {"name": "r²SCAN, from the harmonic vibrations at Γ and the Born charges", "program": "dft", "known_error": "In our tests of r²SCAN on 200 measured infrared and Raman lines of 41 crystals, half of the frequencies were within 1.6% and nine in ten within 7%, soft ones worst, but no intensity was compared with a measurement."}, "notes": ["By symmetry, the optical modes are 9Ag + 6Bg, seen in Raman spectra alone; and 7Au + 11Bu, seen in infrared spectra alone.", "Only a few kinds of bond are examined in naming a mode's motion, so it may also stretch others.", "The lines are at their harmonic, transverse frequencies, and a negative one is imaginary. Stability away from Γ wasn't calculated. Intensities are areas, averaged over directions and for a mole of the formula as it's written. A relative one has the largest as 100, and is null where symmetry forbids the line. Brackets give the direction of the field that is absorbed. Only the main shares of the kinetic energy are given.", "The values leave out spin–orbit coupling.", "The remaining notes are on the crystal's structure and ground state.", "r²SCAN puts Cu's and Ag's filled d levels too high, so such a compound's gap is typically 0.8 to 1.5 eV too narrow, and can close."], "caution": "Some of these results are doubtful; see the notes after them.", "structure": {"cell": {"a": 7.971, "b": 5.164, "c": 7.334, "beta": 93.21}, "sites": [["Ag", "2a", 0, 0, 0], ["Ir", "2c", 0, 0, 0.5], ["S", "4i", 0.3666, 0, 0.7143], ["O", "4i", 0.2544, 0, 0.5464], ["O", "4i", 0.2884, 0, 0.8865], ["O", "8j", 0.0209, 0.2643, 0.2932]], "relaxed_in": "r²SCAN", "starting_structure": "a calculated one, made by putting other elements into a structure from the Materials Project or the Crystallography Open Database and relaxing it with the learned potential PET-OMat"}, "values": {"infrared_active_lines": 18, "strongest_line_cm-1": 914, "its_intensity_km_per_mol": 3517, "total_intensity_km_per_mol": 8825, "highest_polar_longitudinal_frequency_cm-1": 1279, "lines": [{"frequency_cm-1": -27, "symmetry": "Bg", "relative_intensity": null, "raman_active": true, "kinetic_energy": "O 100%", "motion": "turns SO₄ groups"}, {"frequency_cm-1": 50, "symmetry": "Au (∥ b)", "relative_intensity": 0, "raman_active": false, "kinetic_energy": "Ag 74%"}, {"frequency_cm-1": 60, "symmetry": "Bu (⊥ b)", "relative_intensity": 0, "raman_active": false, "kinetic_energy": "Ag 77%"}, {"frequency_cm-1": 118, "symmetry": "Au (∥ b)", "relative_intensity": 0, "raman_active": false, "kinetic_energy": "O 93%", "motion": "turns SO₄ groups"}, {"frequency_cm-1": 122, "symmetry": "Bu (⊥ b)", "relative_intensity": 1, "raman_active": false, "kinetic_energy": "Ag 74%"}, {"frequency_cm-1": 125, "symmetry": "Ag", "relative_intensity": null, "raman_active": true, "kinetic_energy": "O 78%, S 22%", "motion": "shifts SO₄ groups"}, {"frequency_cm-1": 184, "symmetry": "Bu (⊥ b)", "relative_intensity": 2, "raman_active": false, "kinetic_energy": "O 65%, Ir 24%"}, {"frequency_cm-1": 206, "symmetry": "Ag", "relative_intensity": null, "raman_active": true, "kinetic_energy": "O 67%, S 33%", "motion": "shifts SO₄ groups"}, {"frequency_cm-1": 213, "symmetry": "Bg", "relative_intensity": null, "raman_active": true, "kinetic_energy": "O 72%, S 28%", "motion": "shifts SO₄ groups"}, {"frequency_cm-1": 218, "symmetry": "Au (∥ b)", "relative_intensity": 0, "raman_active": false, "kinetic_energy": "O 91%", "motion": "turns SO₄ groups"}, {"frequency_cm-1": 269, "symmetry": "Au (∥ b)", "relative_intensity": 7, "raman_active": false, "kinetic_energy": "O 58%, Ir 35%"}, {"frequency_cm-1": 277, "symmetry": "Bu (⊥ b)", "relative_intensity": 2, "raman_active": false, "kinetic_energy": "Ir 43%, O 39%, S 18%"}, {"frequency_cm-1": 302, "symmetry": "Bg", "relative_intensity": null, "raman_active": true, "kinetic_energy": "O 100%", "motion": "turns SO₄ groups"}, {"frequency_cm-1": 351, "symmetry": "Ag", "relative_intensity": null, "raman_active": true, "kinetic_energy": "O 85%, S 15%", "motion": "turns SO₄ groups"}, {"frequency_cm-1": 392, "symmetry": "Bu (⊥ b)", "relative_intensity": 0, "raman_active": false, "kinetic_energy": "O 64%, Ir 23%"}, {"frequency_cm-1": 423, "symmetry": "Ag", "relative_intensity": null, "raman_active": true, "kinetic_energy": "O 95%", "motion": "bends SO₄ groups"}, {"frequency_cm-1": 443, "symmetry": "Bu (⊥ b)", "relative_intensity": 1, "raman_active": false, "kinetic_energy": "O 87%", "motion": "bends SO₄ groups"}, {"frequency_cm-1": 507, "symmetry": "Au (∥ b)", "relative_intensity": 3, "raman_active": false, "kinetic_energy": "O 96%", "motion": "bends SO₄ groups"}, {"frequency_cm-1": 508, "symmetry": "Bg", "relative_intensity": null, "raman_active": true, "kinetic_energy": "O 100%", "motion": "bends SO₄ groups"}, {"frequency_cm-1": 569, "symmetry": "Bg", "relative_intensity": null, "raman_active": true, "kinetic_energy": "O 65%, S 35%", "motion": "bends SO₄ groups"}, {"frequency_cm-1": 579, "symmetry": "Au (∥ b)", "relative_intensity": 3, "raman_active": false, "kinetic_energy": "O 66%, S 31%", "motion": "bends SO₄ groups"}, {"frequency_cm-1": 582, "symmetry": "Ag", "relative_intensity": null, "raman_active": true, "kinetic_energy": "O 77%, S 23%", "motion": "bends SO₄ groups"}, {"frequency_cm-1": 586, "symmetry": "Bu (⊥ b)", "relative_intensity": 4, "raman_active": false, "kinetic_energy": "O 80%, S 19%", "motion": "bends SO₄ groups"}, {"frequency_cm-1": 691, "symmetry": "Ag", "relative_intensity": null, "raman_active": true, "kinetic_energy": "O 78%, S 22%", "motion": "bends SO₄ groups"}, {"frequency_cm-1": 697, "symmetry": "Bu (⊥ b)", "relative_intensity": 6, "raman_active": false, "kinetic_energy": "O 77%, S 20%", "motion": "bends SO₄ groups"}, {"frequency_cm-1": 914, "symmetry": "Au (∥ b)", "relative_intensity": 100, "raman_active": false, "kinetic_energy": "O 59%, S 41%", "motion": "stretches S–O antisymmetrically"}, {"frequency_cm-1": 926, "symmetry": "Bu (⊥ b)", "relative_intensity": 23, "raman_active": false, "kinetic_energy": "O 87%", "motion": "stretches S–O"}, {"frequency_cm-1": 960, "symmetry": "Ag", "relative_intensity": null, "raman_active": true, "kinetic_energy": "O 94%", "motion": "stretches S–O"}, {"frequency_cm-1": 981, "symmetry": "Bg", "relative_intensity": null, "raman_active": true, "kinetic_energy": "O 64%, S 36%", "motion": "stretches S–O antisymmetrically"}, {"frequency_cm-1": 1025, "symmetry": "Bu (⊥ b)", "relative_intensity": 61, "raman_active": false, "kinetic_energy": "O 70%, S 30%", "motion": "stretches S–O antisymmetrically"}, {"frequency_cm-1": 1090, "symmetry": "Ag", "relative_intensity": null, "raman_active": true, "kinetic_energy": "O 68%, S 32%", "motion": "stretches S–O antisymmetrically"}, {"frequency_cm-1": 1226, "symmetry": "Bu (⊥ b)", "relative_intensity": 36, "raman_active": false, "kinetic_energy": "O 59%, S 41%", "motion": "stretches S–O antisymmetrically"}, {"frequency_cm-1": 1283, "symmetry": "Ag", "relative_intensity": null, "raman_active": true, "kinetic_energy": "O 57%, S 43%", "motion": "stretches S–O antisymmetrically"}]}, "ground_state": {"method": "r²SCAN", "program": "dft", "energy_above_hull_meV_per_atom": 0, "magnetic_order": "none"}, "notes_on_the_results": {"notes": ["The Born charges, as means over directions and each element's atoms, are 1.47 for Ag, 2.69 for Ir, 4.22 for S and −1.58 for O. A line's dipole needn't follow from the mean Born charges, since their principal values run from 1.24 to 1.87 for Ag, from 3.25 to 5.17 for S and from −3.35 to −0.67 for O.", "The lowest vibration at Γ, at 27i cm⁻¹, is too near zero to tell whether the crystal would distort."]}, "run_times": {"this_property": ["r²SCAN DFPT Γ-point phonons, permittivity and Born charges with their ground state (12 atoms, 96 k-points, further k-points of its own for the field's response): 40 s on 16 vCPUs (AMD EPYC)."]}}